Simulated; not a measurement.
{"series": "Al(N(CH3)2)3* + TiBr4* → Al(N(CH3)2)3Br* + TiBr3*, on the clean faces of conductors", "what_changes": "the face", "about": "These values are gathered from the members' own records, and the series may have further members that aren't given here. A pair of members is compared in the methods that have both. The methods disagree on it if two put it in opposite orders, each by more than any stated margin, and it's otherwise too close to tell if one is within that margin. Signs are counted likewise. A percentage is null where the mean size is within the margin. Agreement between methods doesn't show that they're right.", "quantities": [{"quantity": "the reaction's energy, in eV", "methods_and_checks": ["Plane-wave PAW DFT. rev-vdW-DF2 made the structures and vibrations, from starts that learned potentials proposed, and r²SCAN+rVV10, optB88-vdW and RPBE are single points on those structures. optB88-vdW is close kin to rev-vdW-DF2, so their agreement shows little, and RPBE has no dispersion, so it binds large fragments too weakly. A star marks what is adsorbed. Each fragment is alone in its cell on a clean face, where a film that grows is crowded and rough. Energies are electronic, with no zero-point energy unless they say so. Against 9 binding energies of H, O and small molecules on Ru, Rh and Ir, derived from measurements, the mean absolute error was 0.33 eV (29% of the mean size) in rev-vdW-DF2, 0.49 (43%) in r²SCAN+rVV10, 0.33 (29%) in optB88-vdW and 0.29 (25%) in RPBE. In rev-vdW-DF2, all of them were too strong. RPBE's error is mostly that of NH₃ and two alkanes, which it binds too weakly or not at all. In rev-vdW-DF2, 7 differences between them of over 0.2 eV (0.61 on average) were 25% off, and 100% had the right sign. So rev-vdW-DF2 missed our pass mark (0.2 eV and 25%, with differences under 50% off and 85% right in sign). Trends between faces are barely tested. No measured case had a halogen, a precursor or a large ligand, or was on Mo or a compound. In all 26 whole reactions that were checked against tabulated enthalpies (of metal halides, carbonyls and RuO₄), all four methods put the way from the gaseous precursor to the film too far uphill, by a mean 1.6 to 1.9 eV a molecule (47% to 57% of the mean size). Their spread doesn't show this error, and how it's shared among the steps is unknown."], "members": [{"member": "Al₃Ti(110)", "note": "TiBr4* has a moment in r²SCAN+rVV10 that differs from rev-vdW-DF2's by over 2 μB, so that energy may include the slab's own magnetism. TiBr4* had the program's warning on its electronic state: unconfirmed state. TiBr3* has a moment in r²SCAN+rVV10 that differs from rev-vdW-DF2's by over 2 μB, so that energy may include the slab's own magnetism. TiBr3* had the program's warning on its electronic state: unconfirmed state.", "rev-vdW-DF2": 0.47, "r²SCAN+rVV10": 0.45, "optB88-vdW": 0.37, "RPBE": 0.51}, {"member": "γ-TiAl(110)", "note": "TiBr3* has a moment, but r²SCAN+rVV10 would make the whole slab a magnet. So that method ran without spin, and its energy includes rev-vdW-DF2's change with spin, of -0.00 eV. TiBr3* has a moment in RPBE that differs from rev-vdW-DF2's by over 2 μB, so that energy may include the slab's own magnetism.", "rev-vdW-DF2": 0.27, "r²SCAN+rVV10": 0.32, "optB88-vdW": 0.2, "RPBE": 0.28}], "agreement": {"margin": 0.05, "all methods but RPBE": {"on_each_member's_sign": {"agree": 2, "disagree": 0}, "on_each_pair's_order": {"agree": 1, "disagree": 0}}, "all methods": {"on_each_member's_sign": {"agree": 2, "disagree": 0}, "on_each_pair's_order": {"agree": 1, "disagree": 0}}, "r²SCAN+rVV10 against rev-vdW-DF2": {"on_each_member's_sign": {"agree": 2, "disagree": 0}, "on_each_pair's_order": {"agree": 1, "disagree": 0}, "mean_difference": 0.015, "mean_absolute_difference_as_percent_of_the_mean_size": 9.5, "mean_absolute_difference_in_changes_between_members_as_percent_of_their_mean_size": 35.0}, "optB88-vdW against rev-vdW-DF2": {"on_each_member's_sign": {"agree": 2, "disagree": 0}, "on_each_pair's_order": {"agree": 1, "disagree": 0}, "mean_difference": -0.085, "mean_absolute_difference_as_percent_of_the_mean_size": 23.0, "mean_absolute_difference_in_changes_between_members_as_percent_of_their_mean_size": 15.0}, "RPBE against rev-vdW-DF2": {"on_each_member's_sign": {"agree": 2, "disagree": 0}, "on_each_pair's_order": {"agree": 1, "disagree": 0}, "mean_difference": 0.025, "mean_absolute_difference_as_percent_of_the_mean_size": 6.8, "mean_absolute_difference_in_changes_between_members_as_percent_of_their_mean_size": 15.0}}}, {"quantity": "the barrier, as the rise from the reactants to the highest of them, the top and the products, in eV", "methods_and_checks": ["Plane-wave PAW DFT. rev-vdW-DF2 made the structures and vibrations, from starts that learned potentials proposed, and r²SCAN+rVV10, optB88-vdW and RPBE are single points on those structures. optB88-vdW is close kin to rev-vdW-DF2, so their agreement shows little, and RPBE has no dispersion, so it binds large fragments too weakly. A star marks what is adsorbed. Each fragment is alone in its cell on a clean face, where a film that grows is crowded and rough. Energies are electronic, with no zero-point energy unless they say so. Against 15 barriers of small molecules on Ru, Rh, Ir and NiAl, derived from measurements (three are those of functionals that match molecular beams, one of them RPBE), the mean absolute error was 0.41 eV (46% of the mean size) in rev-vdW-DF2, 0.50 (55%) in r²SCAN+rVV10, 0.35 (39%) in optB88-vdW and 0.16 (18%) in RPBE. On average rev-vdW-DF2 put the 7 from the gas 0.56 eV (77%) too low, the 5 splittings on the surface 0.29 eV (31%) too low and the 3 recombinations 0.28 eV (22%) too high. In rev-vdW-DF2, 29 differences between them of over 0.2 eV (0.87 on average) were 58% off, and 86% had the right sign. So rev-vdW-DF2 missed our pass mark (0.2 eV and 25%, with differences under 50% off and 85% right in sign). RPBE met it. Trends between faces are barely tested. No measured case had a halogen, a precursor or a large ligand, or was on Mo or a silicide. In all 26 whole reactions that were checked against tabulated enthalpies (of metal halides, carbonyls and RuO₄), all four methods put the way from the gaseous precursor to the film too far uphill, by a mean 1.6 to 1.9 eV a molecule (47% to 57% of the mean size). Their spread doesn't show this error, and how it's shared among the steps is unknown."], "members": [{"member": "Al₃Ti(110)", "note": "TiBr4* has a moment in r²SCAN+rVV10 that differs from rev-vdW-DF2's by over 2 μB, so that energy may include the slab's own magnetism. TiBr4* had the program's warning on its electronic state: unconfirmed state. TiBr3* has a moment in r²SCAN+rVV10 that differs from rev-vdW-DF2's by over 2 μB, so that energy may include the slab's own magnetism. TiBr3* had the program's warning on its electronic state: unconfirmed state. The top has a moment in r²SCAN+rVV10 that differs from rev-vdW-DF2's by over 2 μB, so that energy may include the slab's own magnetism.", "rev-vdW-DF2": 1.14, "r²SCAN+rVV10": 1.2, "optB88-vdW": 1.03, "RPBE": 1.17}, {"member": "γ-TiAl(110)", "note": "TiBr3* has a moment, but r²SCAN+rVV10 would make the whole slab a magnet. So that method ran without spin, and its energy includes rev-vdW-DF2's change with spin, of -0.00 eV. TiBr3* has a moment in RPBE that differs from rev-vdW-DF2's by over 2 μB, so that energy may include the slab's own magnetism. The top has a moment, but r²SCAN+rVV10 would make the whole slab a magnet. So that method ran without spin, and its energy includes rev-vdW-DF2's change with spin, of 0.00 eV. The top has a moment in RPBE that differs from rev-vdW-DF2's by over 2 μB, so that energy may include the slab's own magnetism. The top had the program's warning on its electronic state: unconfirmed state.", "rev-vdW-DF2": 0.95, "r²SCAN+rVV10": 1.03, "optB88-vdW": 0.86, "RPBE": 0.97}], "agreement": {"margin": 0.05, "all methods but RPBE": {"on_each_member's_sign": {"agree": 2, "disagree": 0}, "on_each_pair's_order": {"agree": 1, "disagree": 0}}, "all methods": {"on_each_member's_sign": {"agree": 2, "disagree": 0}, "on_each_pair's_order": {"agree": 1, "disagree": 0}}, "r²SCAN+rVV10 against rev-vdW-DF2": {"on_each_member's_sign": {"agree": 2, "disagree": 0}, "on_each_pair's_order": {"agree": 1, "disagree": 0}, "mean_difference": 0.07, "mean_absolute_difference_as_percent_of_the_mean_size": 6.7, "mean_absolute_difference_in_changes_between_members_as_percent_of_their_mean_size": 10.5}, "optB88-vdW against rev-vdW-DF2": {"on_each_member's_sign": {"agree": 2, "disagree": 0}, "on_each_pair's_order": {"agree": 1, "disagree": 0}, "mean_difference": -0.1, "mean_absolute_difference_as_percent_of_the_mean_size": 9.6, "mean_absolute_difference_in_changes_between_members_as_percent_of_their_mean_size": 10.5}, "RPBE against rev-vdW-DF2": {"on_each_member's_sign": {"agree": 2, "disagree": 0}, "on_each_pair's_order": {"agree": 1, "disagree": 0}, "mean_difference": 0.025, "mean_absolute_difference_as_percent_of_the_mean_size": 2.4, "mean_absolute_difference_in_changes_between_members_as_percent_of_their_mean_size": 5.3}}}]}